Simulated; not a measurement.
{"formula": "HfGeO4", "space_group": "I4_1/a", "property": "Seebeck coefficient against doping and temperature", "of": {"carriers": "holes"}, "method": {"name": "Boltzmann equation at a constant relaxation time, on r²SCAN's bands with spin–orbit coupling", "program": "Our DFT code and BoltzTraP2 26.3.1", "known_error": "In our only tests with gaps over 1 eV in r²SCAN, on three oxides and TiCoSb, whose gaps reach 2.2 eV, it fell short of all 14 measured coefficients, typically by a third."}, "notes": ["BoltzTraP2 interpolated the bands from 370 k-points that symmetry leaves distinct, and misses further points near the edges by about 1 meV.", "Each mass is that of one parabolic band with as many holes and the same conductivity or Seebeck coefficient.", "The values without an axis are for grains of all orientations side by side.", "While one sign of carrier conducts, the coefficient depends on how the relaxation time changes with energy, and not on its length. The second set of values has scattering in proportion to the density of states, which in doped crystals missed measurements by more, nearly always falling short, and sometimes had the wrong sign.", "Doping only moves the Fermi level in the static crystal's bands, which is crude at 10²¹ per cm³. Phonon drag and polarons are left out, and whether the crystal can be so doped or so heated isn't calculated.", "The remaining notes are on the crystal's structure and ground state.", "The gap in r²SCAN is typically 20 to 30% too narrow, by our tests."], "caution": "Some of these results are doubtful; see the notes after them.", "values": {"net_doping_per_cm3": [1e+18, 1e+19, 1e+20, 1e+21], "seebeck_coefficient_microvolt_per_K": {"300 K": [771, 573, 376, 186], "600 K": [843, 645, 447, 250], "900 K": [878, 680, 482, 284]}, "seebeck_coefficient_with_scattering_by_density_of_states_microvolt_per_K": {"300 K": [703, 505, 312, 145], "600 K": [805, 607, 409, 218], "900 K": [854, 656, 458, 263]}, "seebeck_coefficient_by_axis_microvolt_per_K": {"a": {"300 K": [770, 571, 374, 184], "600 K": [837, 639, 440, 243], "900 K": [869, 671, 472, 274]}, "c": {"300 K": [811, 613, 418, 245], "600 K": [931, 733, 535, 338], "900 K": [963, 765, 567, 367]}}, "conductivity_over_relaxation_time_1e18_per_ohm_m_s": {"300 K": [0.0082, 0.082, 0.81, 7.7], "600 K": [0.0067, 0.067, 0.67, 6.5], "900 K": [0.0057, 0.057, 0.56, 5.5]}, "conductivity_over_relaxation_time_by_axis_1e18_per_ohm_m_s": {"a": {"300 K": [0.012, 0.12, 1.2, 11], "600 K": [0.0094, 0.094, 0.93, 9.0], "900 K": [0.0076, 0.076, 0.76, 7.4]}, "c": {"300 K": [0.00093, 0.0093, 0.093, 0.93], "600 K": [0.0013, 0.013, 0.14, 1.4], "900 K": [0.0017, 0.017, 0.17, 1.8]}}, "fermi_level_below_the_valence_band_top_eV": {"300 K": [-0.16, -0.1, -0.04, 0.03], "600 K": [-0.39, -0.27, -0.15, -0.02], "900 K": [-0.63, -0.45, -0.27, -0.09]}, "conductivity_mass_in_electron_masses": {"300 K": [3.5, 3.5, 3.5, 3.7], "600 K": [4.2, 4.2, 4.2, 4.4], "900 K": [5.0, 5.0, 5.0, 5.1]}, "seebeck_mass_in_electron_masses": {"300 K": [8.6, 8.6, 8.6, 8.5], "600 K": [7.5, 7.5, 7.5, 7.3], "900 K": [6.6, 6.6, 6.6, 6.4]}, "highest_power_factor_over_relaxation_time_1e10_W_per_m_K2_s": {"300 K": 27, "600 K": 40, "900 K": 44}, "doping_at_that_power_factor_per_cm3": {"300 K": 1e+21, "600 K": 1e+21, "900 K": 1e+21}, "seebeck_coefficient_at_that_power_factor_microvolt_per_K": {"300 K": 186, "600 K": 250, "900 K": 284}, "gap_of_these_bands_eV": 4.98}, "structure": {"origin_choice": 2, "cell": {"a": 4.854, "c": 10.52}, "sites": [["Hf", "4a", 0, 0.25, 0.125], ["Ge", "4b", 0, 0.25, 0.625], ["O", "16f", 0.1725, 0.0182, 0.2933]], "relaxed_in": "r²SCAN", "starting_structure": "a measured one from the Crystallography Open Database"}, "ground_state": {"method": "r²SCAN", "program": "our DFT code", "energy_above_hull_meV_per_atom": 0, "magnetic_order": "none"}, "notes_on_the_results": {"notes": ["The bands have a gap of 4.98 eV, against a gap of 5.00 eV without spin–orbit coupling.", "Within 0.3 eV of their top, the valence bands have maxima at Γ (one valley, shared by 2 bands), at Γ (one valley, 0.15 eV lower) and at a point near k = (0.48, 0.04, 0.01) (4 valleys, 0.21 eV lower). Here k is in the reciprocal axes of the conventional cell. Valleys with a barrier of under 15 meV between them count as one.", "The highest power factor is sought among the dopings of 10¹⁷ to 10²¹ per cm³ that give the coefficient the carriers' own sign, and leave the Fermi level within 0.5 eV of the gap. At 300, 600 and 900 K it is still rising at one of those limits.", "The remaining notes are on the crystal's structure and ground state.", "An estimate puts this formula's other structure higher. It rests on a stored DFT result in VASP's r²SCAN+D4, shifted by a fit to the scale of our DFT code's r²SCAN. Only the shift depends on a structure that a learned potential relaxed."]}, "run_times": {"this_property": ["Our DFT code, r²SCAN+SOC single point with band energies, 3 runs (12 atoms, 75 k-points): from 32 s (bands at 67 k-points) to 1.7 min (bands at 117 k-points) on 16 vCPUs, summing to 3.5 min.", "BoltzTraP2, band interpolation and Boltzmann transport (12 atoms, 9 bands, 370 irreducible k-points): 10 s on 4 vCPUs (AMD EPYC).", "BoltzTraP2, band interpolation and search for valleys (12 atoms, 9 bands, 370 irreducible k-points): 5 s on 4 vCPUs (AMD EPYC).", "Together these used 56 vCPU-minutes."]}}